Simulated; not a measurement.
{"formula": "Zn2Ta2O7", "space_group": "C2/c", "property": "electronic permittivity and Born charges", "method": {"name": "HSE06 perturbation theory, with the ions held, on the structure from r²SCAN", "program": "dft", "known_error": "In our tests of HSE06 on 19 crystals without moments, the electronic permittivity was typically 2% from the measured one, and at worst 35% too low."}, "notes": ["The indices and the reflectance, at normal incidence, hold well below the gap and above the vibrations, and the polarisability is by Clausius and Mossotti's relation. A single permittivity is a mean over directions, and the single index and the reflectance follow from the mean electronic permittivity. The principal indices are listed lowest first, and the birefringence is their spread.", "Tensors have x along a and y in the plane of a and b, and a Born tensor is that of the atom at its site's listed position, with a row for each direction of the field. An element's sites are numbered in the structure's order.", "The structure's stability wasn't tested in HSE06.", "The values leave out spin–orbit coupling.", "The remaining notes are on the crystal's structure and ground state.", "In a wide-gap oxide of Ti, V, Nb, Ta, Mo or W, the gap in r²SCAN is typically 0 to 15% below the measured edge of absorption, by our tests."], "caution": "The crystal's structure or ground state is in some doubt; see the notes after the results.", "values": {"electronic_permittivity": 3.56, "refractive_index": 1.89, "principal_refractive_indices": [1.865, 1.887, 1.912], "birefringence": 0.047, "reflectance_below_the_gap": 0.095, "electronic_polarisability_Å3_per_formula_unit": 16.3, "electronic_permittivity_tensor": [[3.65, 0, 0], [0, 3.56, 0], [0, 0, 3.48]], "born_charges_e": [{"site": "Zn", "mean": 2.46, "tensor": [[2.13, 0.01, -0.02], [-0.27, 2.54, 0.13], [0.03, -0.1, 2.7]]}, {"site": "Ta", "mean": 5.2, "tensor": [[6.33, -0.1, 0.26], [-0.11, 4.83, 0.22], [0.13, 0.1, 4.45]]}, {"site": "O1", "mean": -2.58, "tensor": [[-5.51, 0, -1.42], [0, -0.93, 0], [-1.5, 0, -1.3]]}, {"site": "O2", "mean": -2.16, "tensor": [[-1.62, -0.09, -0.31], [-0.16, -2.74, -1.34], [-0.21, -1.4, -2.13]]}, {"site": "O3", "mean": -2.28, "tensor": [[-2.69, -0.11, 0.55], [-0.01, -1.3, -0.2], [0.54, -0.16, -2.86]]}, {"site": "O4", "mean": -1.92, "tensor": [[-1.39, -0.44, 0.22], [-0.47, -2.86, 0.95], [0.25, 0.93, -1.51]]}]}, "structure": {"cell": {"a": 6.713, "b": 8.558, "c": 11.084, "beta": 111.13}, "sites": [["Zn", "8f", 0.203, 0.0646, 0.4962], ["Ta", "8f", 0.3002, 0.2179, 0.804], ["O", "4e", 0, 0.7502, 0.25], ["O", "8f", 0.1121, 0.1172, 0.0777], ["O", "8f", 0.1547, 0.2945, 0.3586], ["O", "8f", 0.186, 0.4738, 0.1236]], "relaxed_in": "r²SCAN", "starting_structure": "a guess, made by putting other elements into another crystal's structure, and relaxing or resizing it with learned potentials"}, "ground_state": {"method": "r²SCAN", "program": "dft", "energy_above_hull_meV_per_atom": 77, "magnetic_order": "none"}, "notes_on_the_results": {"notes": ["The remaining notes are on the crystal's structure and ground state.", "The crystal's relaxation moved far from the starting structure.", "Learned potentials relaxed some other structures of this formula and put them higher, and DFT didn't calculate them, so one may still be lower."]}, "run_times": {"this_property": ["HSE06 single point (22 atoms, 12 k-points): 17 s on 16 vCPUs (AMD EPYC).", "HSE06 DFPT permittivity and Born charges with their ground state (22 atoms, 12 k-points, further k-points of its own for the field's response): 68 s on 16 vCPUs (AMD EPYC).", "Together these used 23 vCPU-minutes."]}}